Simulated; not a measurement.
{"film": "amorphous Ga₂O₃", "defect": "an oxygen vacancy", "method": "Plane-wave PAW DFT in VASP 6.6.1, with the potentials In_d, Ga_d_GW, Zn, O and H, at 450 eV, in a periodic amorphous cell of about 72 metal atoms, made self-consistent at the one k-point (¼, ¼, ¼). Each run begins with a rough one in PBEsol, which in a charged cell gives a BRMIX warning, as it starts from neutral atoms. Every run is a single point at a structure that r²SCAN relaxed in our DFT code, in a cell that a learned potential had quenched. A defect's structure is a minimum from a search about one site. It needn't be the lowest there, nor its charge the stable one. The cell has one defect for about 100 O, and a uniform background cancels any charge. Its O are matched to the perfect film's by the least movement, which also names any vacant site, and a distance from the defect is from the nearest of that site and its H. r²SCAN and LAK are meta-GGAs, and HSE06 is a screened hybrid. A quadrupole coupling, as NMR sees it, is C_Q = eQV_zz/h, where V_zz is the largest principal value in size of the electric field gradient at the nucleus, with the atoms at rest and no spin. η is that tensor's asymmetry, from 0 to 1, and near 1 the sign of C_Q means little. Q is 2.85783 for ²H, −25.58 for ¹⁷O, 772 for ¹¹⁵In, 107 for ⁷¹Ga and 122 for ⁶⁷Zn, in mb (Pyykkö, Mol. Phys. 116, 1328, 2018), the last good to 8%. The cores are frozen, so their polarisation is left out. The atoms described are any H, any hydroxyl's O, the nearest metal to any H on metal and, where electrons are trapped, the nearby metal or pair of metals whose spheres gain most s electrons in r²SCAN. Beside an H, those must also match the metals that hold the electrons in our DFT code. If that leaves no O or no metal, the most changed one is added, which is that within 4 Å whose 1s level the defect moves most, up or down. In, Ga and Zn count as bonded to O within 2.65, 2.35 and 2.5 Å, and to H within 2.45, 2.2 and 2.25, and H to O within 1.3.", "film's_making": "The film is modelled by 8 cubic, periodic and stoichiometric cells of 180 atoms, with no surface and no hydrogen of their own. A learned potential cooled each from a melt, at 10 K/ps from 1,900 to 700 K, at no pressure. r²SCAN relaxed the cells to zero pressure, though a cube keeps a shear stress of about 1 GPa, and aged them: it put a vacancy (neutral, and +2) or a proton at each O, or a hydride beside each metal atom, relaxed, undid that and relaxed again, and kept any form that was over 0.04 eV lower with no O–O or metal–metal bond. A wider search can still find lower ones. A sputtered or ALD film isn't made so, and its structure may differ.", "known_errors": "Against PySCF's r²SCAN with all electrons in 11 small molecules, the gradients at In, Ga and Zn were on average 10 to 12% too small with the usual potentials, and 2 to 4% with semicore ones, which free the next s and p shells. With either they were about 4% too small at O, and 3% too large at H. In four cells of amorphous InGaZnO₄, semicore potentials raised In's by 10%, Ga's by 9% and Zn's by 4%. No value here is corrected for that. In five defects' cells with the usual potentials, a cutoff of 600 eV or four k-points moved an element's in r²SCAN by under 1% on average. No larger cell was tried, and no second code has repeated a film.", "lab_check": "Against seven measured couplings of Zn, Ga and O in crystalline oxides and hydroxides, r²SCAN's median miss was 20%, which misses our bar of 15%, LAK's 20% and HSE06's 18%. r²SCAN's were 20 to 26% too small at three Ga, 43% at the one Zn, and up to 17% too large at three O. With semicore potentials, which we tried afterwards, its median miss was 18%. We found none at In or H, or in a film.", "series": "Quadrupole couplings: oxygen vacancies in amorphous Ga₂O₃", "cell": {"name": "cell 6, site 102", "atoms_with_no_defect": "Ga72 O108", "side_Å": 12.91, "film's_density_g/cm³": 5.26}, "charge": "0", "metals_about_the_vacant_site_in_the_perfect_film": "Ga3", "atoms_within_4_Å_of_the_defect_or_described_below,_by_their_numbers_in_this_cell,_xyz_in_Å": "the vacant site: 0.00 0.00 0.00; Ga 19: 1.06 -1.13 -0.16; Ga 62: 0.74 1.49 -0.46; Ga 18: -0.61 -0.20 1.63; O 92: -0.53 1.19 -1.96; O 154: -2.08 0.92 0.98; O 173: 2.36 1.18 0.55; O 116: 0.68 -1.57 2.12; O 169: 1.72 -0.75 -1.98; O 74: -1.91 -1.78 1.17; O 88: 0.41 -2.88 -0.20; O 146: 0.27 1.20 2.67; O 152: -0.09 2.96 0.48; O 165: -0.88 -1.61 -2.52; Ga 13: -2.35 1.29 -1.69; O 109: 2.85 -1.55 0.54; Ga 58: -3.31 -0.71 0.50; O 113: -3.17 -0.31 -1.31; Ga 55: 0.48 -0.65 -3.38; Ga 5: 2.04 1.58 2.34; O 174: 1.62 2.56 -1.84; Ga 15: -1.95 2.90 0.85; Ga 70: -0.15 -3.30 1.73; O 114: -1.69 -0.14 3.34; Ga 35: -0.25 -3.32 -1.85; Ga 56: 3.88 0.00 0.38", "nuclei": [{"nucleus": "¹⁷O of atom 165", "is": "the most changed O within 4 Å", "neighbours_(and_how_many_O_each_metal_has)": "Ga at 1.85 Å (4 O), Ga at 1.87 Å (4 O), Ga at 1.95 Å (5 O)", "from_the_defect_Å": 3.12, "in_the_perfect_film": "Ga at 1.85 Å (4 O), Ga at 1.89 Å (5 O), Ga at 1.92 Å (5 O)", "moved_from_there_Å": 0.04, "in_the_perfect_film_in_r²SCAN": {"C_Q_MHz": 6.37, "η": 0.24}, "C_Q_MHz": {"r²SCAN": 6.21, "LAK": 5.91, "HSE06": 6.38}, "η": {"r²SCAN": 0.32, "LAK": 0.32, "HSE06": 0.33}}, {"nucleus": "⁷¹Ga of atom 19", "is": "a metal with a share of the trapped electrons", "neighbours": "O at 1.86, 1.97 and 1.97 Å; nearest metal Ga at 2.62 Å", "from_the_defect_Å": 1.56, "in_the_perfect_film": "O at 1.82, 1.84, 1.90, 1.94 and 2.28 Å; nearest metal Ga at 2.90 Å", "moved_from_there_Å": 0.31, "s_electrons_gained_in_r²SCAN": 0.1, "in_the_perfect_film_in_r²SCAN": {"C_Q_MHz": 19.2, "η": 0.58}, "C_Q_MHz": {"r²SCAN": -21.9, "LAK": -23.2, "HSE06": -23.2}, "η": {"r²SCAN": 0.65, "LAK": 0.62, "HSE06": 0.62}}], "other_atoms_within_4_Å": {"columns": "the atom (and its neighbours), its distance from the defect in Å, C_Q in MHz in the perfect film in r²SCAN, the same here in r²SCAN, LAK and HSE06, and η here in r²SCAN", "rows": ["Ga 62 (4 O, was 5 O) 1.73 -20.7 12.6 13.1 12.8 0.67", "Ga 18 (5 O, was 6 O) 1.75 -11.4 -10.0 -9.8 -10.3 0.79", "O 92 (Ga3, was Ga4) 2.36 2.07 2.98 2.82 3.07 0.50", "O 154 (Ga4) 2.48 -1.85 -1.81 -1.76 -1.87 0.74", "O 173 (Ga3) 2.70 6.31 6.05 5.78 6.23 0.04", "O 116 (Ga3, was Ga4) 2.73 3.87 4.22 3.98 4.34 0.86", "O 169 (Ga3) 2.73 5.28 5.53 5.21 5.69 0.12", "O 74 (Ga3) 2.86 4.46 4.24 3.99 4.43 0.25", "O 88 (Ga3) 2.91 5.61 5.64 5.29 5.81 0.41", "O 146 (Ga3) 2.94 4.90 5.11 4.77 5.27 0.33", "O 152 (Ga3) 3.00 6.12 6.25 5.92 6.40 0.30", "Ga 13 (4 O) 3.17 12.8 14.9 15.0 15.1 0.94", "O 109 (Ga3) 3.29 4.60 4.59 4.26 4.73 0.36", "Ga 58 (5 O) 3.42 -11.1 -11.7 -11.7 -11.9 0.28", "O 113 (Ga3) 3.44 4.95 4.74 4.40 4.94 0.19", "Ga 55 (4 O, was 5 O) 3.47 20.0 26.9 27.0 27.4 0.01", "Ga 5 (4 O) 3.48 -13.5 -14.1 -14.0 -14.4 0.80", "O 174 (Ga3) 3.54 5.98 5.76 5.47 5.93 0.37", "Ga 15 (5 O) 3.60 -15.1 -13.3 -13.2 -13.6 0.52", "Ga 70 (5 O) 3.73 -25.1 -23.1 -23.4 -23.9 0.74", "O 114 (Ga4) 3.75 -2.03 2.48 2.40 2.50 0.79", "Ga 35 (5 O) 3.81 -12.3 -17.0 -17.1 -17.6 0.32", "Ga 56 (4 O) 3.90 -19.6 -19.3 -19.4 -20.0 0.81"]}, "run_times": ["r²SCAN ground state, with core levels and field gradients, in VASP, 2 runs (179 to 180 atoms): 477 to 647 s each on 16 vCPUs (AMD EPYC, Intel Xeon).", "LAK ground state, with core levels and field gradients, in VASP (179 atoms): 924 s on 16 vCPUs (AMD EPYC).", "HSE06 ground state, with core levels and field gradients, in VASP (179 atoms): 2,867 s on 16 vCPUs (AMD EPYC)."]}